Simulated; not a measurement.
{"formula": "La3CoSi3", "space_group": "P-1", "property": "band gap", "method": {"name": "HSE06, without phonons or spin–orbit coupling", "program": "dft", "known_error": "In our tests HSE06 closed several narrow gaps, of up to 0.3 eV, and an optical one of 0.75 eV. A zero can also be false where the real crystal has a lower symmetry."}, "notes": ["The remaining notes are on the crystal's structure and ground state.", "r²SCAN puts the magnetic metals Cr, Fe and Co too low in energy beside many of their compounds, so one that has been made can seem unstable, most of all where that element is among its competing phases.", "r²SCAN can give a metal moments that are too large, or that the real one lacks, and can choose the wrong order."], "caution": "The crystal's structure or ground state is in some doubt; see the notes after the results.", "structure": {"cell": {"a": 4.28, "b": 6.13, "c": 13.323, "alpha": 90.09, "beta": 98.29, "gamma": 109.51}, "sites": [["La", "2i", 0.027, 0.2666, 0.2681], ["La", "2i", 0.1839, 0.2979, 0.5807], ["La", "2i", 0.366, 0.3384, 0.8873], ["Co", "2i", 0.3886, 0.0579, 0.1016], ["Si", "2i", 0.093, 0.8309, 0.957], ["Si", "2i", 0.3246, 0.873, 0.2607], ["Si", "2i", 0.4766, 0.8855, 0.5757]], "relaxed_in": "r²SCAN", "starting_structure": "a calculated one from the Alexandria database"}, "values": {"band_gap_eV": 0.0}, "ground_state": {"method": "r²SCAN", "program": "dft", "energy_above_hull_meV_per_atom": 64, "band_gap_eV": 0.0, "magnetic_order": "antiferromagnetic"}, "notes_on_the_results": {"notes": ["The remaining notes are on the crystal's structure and ground state.", "The crystal's relaxation began in space group C2/m with 14 atoms in the primitive cell, and didn't keep that symmetry.", "Against the structure on which the magnetic orders were first compared, the lowest one's relaxation strains the crystal by up to 1.2% and shifts atoms by up to 0.25 Å."]}, "run_times": {"this_property": ["HSE06 single point with band energies (28 atoms, 18 k-points, bands at 12 k-points, spin-polarised): 80 s on 32 vCPUs (AMD EPYC).", "HSE06 single point (28 atoms, 18 k-points, spin-polarised): 1.7 min on 32 vCPUs (Intel Xeon).", "Together these used 97 vCPU-minutes."]}}